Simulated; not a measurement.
{"formula": "La2PdPt2", "space_group": "Immm", "property": "relaxed structure and formation energy", "method": {"name": "r²SCAN", "program": "our DFT code", "known_error": "On alloys and other crystals with few anions or none in our tests, it missed measured formation enthalpies by 0.05 eV per atom and volumes by 1.5% on average. Its competing phases and elements may have used any of our builds. Put on one zero, their energies agreed within 0.13 meV per atom in nine of ten, but about one magnetic run in fifty ended in another state."}, "notes": ["A learned potential took the relaxation's first steps, and DFT finished it. No distortion of lower symmetry was looked for, except any that an order of spins or orbitals brings, so the crystal may be unstable against one.", "The values with spin–orbit coupling rest on a further run, with no atom moved. All the others leave it out. In our tests on six compounds, our DFT code and VASP differed by 0.01 eV per atom on average in the coupling's effect on the formation energy.", "The hull is built from a list of measured and predicted phases of these elements, in the same method. Most of those were relaxed by a learned potential and then loosely by DFT, which in a few left the potential's cell as it was.", "In our tests the cohesive energies of 22 transition metals missed by 0.4 eV per atom on average, and a compound carries its elements' errors in proportion.", "The states at the Fermi level are averaged over about 0.1 eV.", "The formation energy is relative to double hcp La, fcc Pd (ferromagnetic in r²SCAN, unlike the real metal; the moments lower that metal by about 10 meV per Pd atom) and fcc Pt.", "Our list of phases has no other structure of this formula, so none was compared."], "values": {"formation_energy_eV_per_atom": -1.098, "energy_above_hull_meV_per_atom": 35, "cohesive_energy_eV_per_atom": 5.76, "band_gap_eV": 0.0, "states_at_fermi_level_per_eV_per_atom": 0.55, "unenhanced_sommerfeld_coefficient_mJ_per_K2_per_mol_of_atoms": 1.3, "density_g_per_cm3": 11.13, "volume_Å3_per_atom": 23.1, "magnetic_order": "none", "formation_energy_with_spin_orbit_eV_per_atom": -1.064, "band_gap_with_spin_orbit_eV": 0.0, "states_at_fermi_level_with_spin_orbit_per_eV_per_atom": 0.56, "dimensions_of_bonding": 3, "is_polar": false, "nearest_neighbours_Å": {"Pt–Pt": 2.76, "Pd–Pt": 2.91, "La–Pt": 3.02}, "neighbours": {"La": "6 Pt (2 at 3.02 and 4 at 3.10 Å), 2 Pd at 3.06 Å and 5 La (1 at 3.66 and 4 at 4.01 Å) [2 more Pd at 3.87 Å]", "Pd": "4 Pt at 2.91 Å and 4 La at 3.06 Å", "Pt": "1 Pt at 2.76 Å, 2 Pd at 2.91 Å and 6 La (2 at 3.02 and 4 at 3.10 Å)"}, "lowest_mixture_of_other_formulas": [{"formula": "La3Pt4", "space_group": "R-3", "share_of_atoms": 0.467, "formation_energy_eV_per_atom": -1.23, "structure_is_from": "the Materials Project"}, {"formula": "LaPd3", "space_group": "Pm-3m", "share_of_atoms": 0.267, "formation_energy_eV_per_atom": -0.82, "structure_is_from": "the Materials Project"}, {"formula": "LaPt", "space_group": "Cmcm", "share_of_atoms": 0.267, "formation_energy_eV_per_atom": -1.273, "structure_is_from": "the Materials Project"}], "energy_above_that_mixture_meV_per_atom": 35}, "structure": {"cell": {"a": 4.169, "b": 6.813, "c": 8.132}, "sites": [["La", "4i", 0, 0, 0.2747], ["Pd", "2b", 0, 0.5, 0.5], ["Pt", "4g", 0, 0.2972, 0]], "relaxed_in": "r²SCAN", "before_relaxation": {"source": "a calculated one from the Alexandria database", "space_group": "Immm", "cell": {"a": 4.165, "b": 6.843, "c": 8.182}, "sites": [["La", "4i", 0, 0, 0.2749], ["Pd", "2b", 0, 0.5, 0.5], ["Pt", "4g", 0, 0.2975, 0]]}}, "notes_on_the_results": {"notes": ["The relaxed crystal is itself among the listed phases, one from Alexandria.", "No lower state came from starting with parallel or opposed spins."]}, "run_times": {"relaxation_and_ground_state": ["The learned potential PET-MAD, first guess at the structure, which DFT may not use (5 atoms): 11 s on 4 vCPUs (Intel Xeon).", "Our DFT code, r²SCAN single point, 9 runs: from 7 s (5 atoms, 96 k-points, spin-polarised) to 26 s (10 atoms, 144 k-points, spin-polarised, light settings) on 4 vCPUs (AMD EPYC), summing to 2.1 min.", "Our DFT code, r²SCAN single point, 2 runs (10 atoms, 144 k-points, spin-polarised, light settings): 9 to 12 s each on 16 vCPUs (AMD EPYC).", "Our DFT code, r²SCAN relaxation (5 atoms, 360 k-points, 5 steps): 20 s on 4 vCPUs (AMD EPYC).", "Our DFT code, r²SCAN relaxation (5 atoms, 768 k-points, 4 steps): 11 s on 16 vCPUs (AMD EPYC).", "Our DFT code, r²SCAN single point with band energies (5 atoms, 360 k-points, bands at 300 k-points): 23 s on 4 vCPUs (AMD EPYC).", "Our DFT code, r²SCAN single point with density of states (5 atoms, 256 k-points, 2,048-point k-mesh for the density of states): 17 s on 4 vCPUs (AMD EPYC).", "Our DFT code, r²SCAN+SOC single point with density of states (5 atoms, 256 k-points, 2,048-point k-mesh for the density of states): 27 s on 16 vCPUs (AMD EPYC).", "Together these used 29 vCPU-minutes."]}}